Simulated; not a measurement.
{"formula": "Bi4MgO8", "space_group": "P-1", "property": "elastic stiffness", "method": {"name": "r²SCAN, from the stresses under strains of about 1% with the atoms relaxed, at 0 K", "program": "dft", "known_error": "In our tests of r²SCAN on semiconductors and insulators without moments, the bulk modulus was typically 6% from the measured one (167 crystals), and the shear modulus 4%, mostly too high (57)."}, "notes": ["The constants are the independent ones, in Voigt's notation, with x along a and y in the plane of a and b.", "The first three moduli are a polycrystal's, as Hill's means of Reuss's and Voigt's bounds, and they give the sound speeds and the Debye temperature. The hydrostatic bulk modulus is a single crystal's, in the limit of zero pressure. The minimum conductivity is Cahill's estimate of what vibrations alone would carry in the same solid fully disordered, at high temperature, and isn't the crystal's.", "An elastically stable crystal can still have unstable vibrations.", "The values leave out spin–orbit coupling."], "caution": "The crystal's structure or ground state is in some doubt; see the notes after the results.", "structure": {"cell": {"a": 6.262, "b": 6.27, "c": 6.454, "alpha": 110.5, "beta": 111.82, "gamma": 104.56}, "sites": [["Bi", "1a", 0, 0, 0], ["Bi", "1f", 0.5, 0, 0.5], ["Bi", "2i", 0.2978, 0.4944, 0.7212], ["Mg", "1c", 0, 0.5, 0], ["O", "2i", 0.0048, 0.6644, 0.7684], ["O", "2i", 0.0466, 0.8475, 0.2528], ["O", "2i", 0.3984, 0.6381, 0.1327], ["O", "2i", 0.4153, 0.1889, 0.2351]], "relaxed_in": "r²SCAN", "starting_structure": "a calculated one from the Materials Project"}, "values": {"bulk_modulus_GPa": 87.6, "shear_modulus_GPa": 43.0, "young_modulus_GPa": 111, "poisson_ratio": 0.29, "elastically_stable": true, "elastic_constants_GPa": {"C11": 143, "C12": 67.8, "C13": 65.2, "C22": 168, "C23": 60.9, "C33": 175, "C44": 36.2, "C55": 39.6, "C66": 56.2, "C14": -11.6, "C15": 16.5, "C16": -20.4, "C24": -19.3, "C25": 6.9, "C26": -28.1, "C34": -10.1, "C35": 29.2, "C36": -20.5, "C45": -7.1, "C46": 6.5, "C56": -0.5}, "density_g_per_cm3": 8.29, "hydrostatic_bulk_modulus_GPa": 78.1, "bulk_modulus_bounds_GPa": [78.1, 97.1], "shear_modulus_bounds_GPa": [40.2, 45.9], "universal_anisotropy_index": 0.95, "bulk_over_shear_modulus": 2.04, "young_moduli_along_x_y_z_GPa": [103, 120, 124], "linear_compressibilities_along_x_y_z_per_TPa": [4.77, 3.86, 4.19], "longitudinal_sound_speed_km_per_s": 4.18, "transverse_sound_speed_km_per_s": 2.28, "mean_sound_speed_km_per_s": 2.54, "debye_temperature_K": 305, "minimum_lattice_thermal_conductivity_W_per_m_K": 0.79}, "ground_state": {"method": "r²SCAN", "program": "dft", "energy_above_hull_meV_per_atom": 89, "magnetic_order": "none"}, "notes_on_the_results": {"notes": ["The remaining notes are on the crystal's structure and ground state.", "Learned potentials relaxed some other structures of this formula and put them higher, and DFT didn't calculate them, so one may still be lower.", "At its size, the gap in r²SCAN is typically 20 to 40% too narrow, by our tests, and can be under half the real one."]}, "run_times": {"this_property": ["r²SCAN relaxation in a fixed cell for the elastic constants, 13 runs (13 atoms, 100 k-points): from 13 s (7 steps) to 28 s (8 steps) on 16 vCPUs (AMD EPYC), summing to 4.5 min."]}}